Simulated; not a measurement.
{"formula": "BaBi2Ta2O9", "space_group": "I4/mmm", "property": "Raman spectrum", "method": {"name": "harmonic modes at Γ, from force constants, Born charges and Raman tensors by perturbation theory in r²SCAN, with Placzek's formula for a powder's areas at 532 nm and 300 K, off resonance", "program": "The DFT code, with our own scripts for the modes, their symmetries and their areas", "known_error": "In our tests on 40 insulators, half of 110 measured Raman lines were met within 1.4%, and nine in ten within 7%; none of those crystals had an imaginary mode at Γ."}, "notes": ["Strongest means of largest area. Widths aren't calculated, and a narrow line may stand taller.", "Only a few kinds of bond are examined in naming a mode's motion, so it may also stretch others.", "Wavevectors q are in the reciprocal axes of the conventional cell.", "The vibrations are calculated without spin–orbit coupling, which can shift them with such heavy atoms.", "The remaining notes are on the crystal's structure and ground state.", "A real form can lie above another if it is made at high pressure or temperature. DFT can also misrank two forms, as r²SCAN puts rutile above anatase, and hcp Co above bcc.", "With spin–orbit coupling a gap in r²SCAN is usually too narrow, so it needn't be nearer the real one than the gap without."], "caution": "Some of these results are doubtful; see the notes after them.", "values": {"lines_allowed_by_symmetry": 12, "strongest_line_cm-1": null, "strongest_line_percent_of_area": null, "strongest_line_efficiency_1e-9_per_cm_per_sr": null, "total_efficiency_1e-9_per_cm_per_sr": null, "lines": [{"frequency_cm-1": 27, "symmetry": "Eg", "area_percent_of_strongest": null, "kinetic_energy_and_motion": "Bi 90%"}, {"frequency_cm-1": 80, "symmetry": "Eg", "area_percent_of_strongest": null, "kinetic_energy_and_motion": "Ta 91%"}, {"frequency_cm-1": 117, "symmetry": "A1g", "area_percent_of_strongest": null, "kinetic_energy_and_motion": "Ta 75%, O 15%"}, {"frequency_cm-1": 160, "symmetry": "A1g", "area_percent_of_strongest": null, "kinetic_energy_and_motion": "Bi 90%"}, {"frequency_cm-1": 192, "symmetry": "Eg", "area_percent_of_strongest": null, "kinetic_energy_and_motion": "O 89%"}, {"frequency_cm-1": 220, "symmetry": "Eg", "area_percent_of_strongest": null, "kinetic_energy_and_motion": "O 98%"}, {"frequency_cm-1": 295, "symmetry": "B1g", "area_percent_of_strongest": null, "kinetic_energy_and_motion": "O 100%"}, {"frequency_cm-1": 420, "symmetry": "B1g", "area_percent_of_strongest": null, "kinetic_energy_and_motion": "O 100%"}, {"frequency_cm-1": 429, "symmetry": "A1g", "area_percent_of_strongest": null, "kinetic_energy_and_motion": "O 90%"}, {"frequency_cm-1": 450, "symmetry": "Eg", "area_percent_of_strongest": null, "kinetic_energy_and_motion": "O 100%"}, {"frequency_cm-1": 581, "symmetry": "Eg", "area_percent_of_strongest": null, "kinetic_energy_and_motion": "O 99%; stretches Ta–O"}, {"frequency_cm-1": 790, "symmetry": "A1g", "area_percent_of_strongest": null, "kinetic_energy_and_motion": "O 93%; stretches Ta–O"}], "optical_modes_by_where_symmetry_allows_them": {"Raman": "4A1g + 2B1g + 6Eg", "infrared": "6A2u + 7Eu", "neither Raman nor infrared": "B2u"}, "mean_electronic_permittivity": 5.57}, "structure": {"cell": {"a": 3.936, "c": 24.772}, "sites": [["Ba", "2a", 0, 0, 0], ["Bi", "4e", 0, 0, 0.2013], ["Ta", "4e", 0, 0, 0.411], ["O", "2b", 0, 0, 0.5], ["O", "4d", 0, 0.5, 0.25], ["O", "4e", 0, 0, 0.3357], ["O", "8g", 0, 0.5, 0.0816]], "relaxed_in": "r²SCAN", "starting_structure": "a calculated one from the Materials Project"}, "ground_state": {"method": "r²SCAN", "program": "dft", "energy_above_hull_meV_per_atom": 17, "magnetic_order": "none"}, "notes_on_the_results": {"notes": ["Its lines under 50 cm⁻¹ aren't counted among the strongest, in the shares or in the efficiencies. They lie close to the laser's own line, and their areas go nearly as the inverse square of an unsure frequency. As calculated, and in percent of the strongest line above 50 cm⁻¹, the area is 1238 at 27 cm⁻¹.", "By the unsettled areas, the line of largest area above 50 cm⁻¹, at 192 cm⁻¹ and of symmetry Eg, has an efficiency of 746 × 10⁻⁹ per cm and steradian, and 49% of the area of all the lines above 50 cm⁻¹. Together, they have 1523 × 10⁻⁹ per cm and steradian.", "No strongest line or area counts as a value, since the structure is unstable as calculated.", "For the three strongest lines above 50 cm⁻¹ by the unsettled areas, the sites with at least 15% of the kinetic energy are: O3 (48%) and O4 (41%) in the Eg line at 192 cm⁻¹; O4 (56%) and O3 (42%) in the Eg line at 220 cm⁻¹; O3 (93%) in the A1g line at 790 cm⁻¹. An element's sites are numbered in the structure's order.", "With a least direct gap of only 2.96 eV in r²SCAN, the Raman strengths are rough, and in our test a gap of 1.2 eV gave ZnO the wrong strongest line. They grow fast as a gap narrows, so any error in the gap shows in them, and a laser of 2.33 eV that is near the real gap, or above it, gives other strengths, by resonance.", "An imaginary frequency means that in r²SCAN the crystal would distort along that vibration. Moving the atoms along the vibration at 58i cm⁻¹ would lower the space group to Imm2 or Fmm2, or further, depending on how its components are combined.", "An imaginary mode, Eu at 58i cm⁻¹, isn't Raman-active, and so isn't among the lines.", "Its harmonic spectrum, by frozen waves, has a mode of 82i cm⁻¹ at q = (1/2, 1/2, 0), so the crystal may distort at 0 K, and all of this is for the undistorted structure.", "The remaining notes are on the crystal's structure and ground state.", "The crystal lies 17 meV per atom above another structure of this formula, one built by analogy with a form of BaBi₂Nb₂O₉, in space group Cmc2_1.", "Without spin–orbit coupling, a wide gap in r²SCAN of an oxide of Bi is typically within about 10% of the measured edge of absorption."]}, "run_times": {"this_property": ["r²SCAN DFPT Γ-point phonons, permittivity and Born charges with their ground state (14 atoms, 100 k-points, further k-points of its own for the field's response): 34 s on 16 vCPUs (AMD EPYC).", "r²SCAN DFPT Raman tensors and χ⁽²⁾ with their ground state (14 atoms, 49 k-points, further k-points of its own for the field's response): 49 s on 16 vCPUs (AMD EPYC).", "Together these used 22 vCPU-minutes."]}}